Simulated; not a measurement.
{"fragment": "Si2H6", "formula": "Si2H6", "covered_by": "(Cp)*, 6 in the cell, or 4.0 a nm²", "abbreviations": {"Cp": "cyclopentadienyl, C5H5"}, "face": "CoSi₂(111)", "about": "Part of a network of reactions for the thermal atomic layer deposition of CoSi2 on itself. The slab was cut from the crystal at rev-vdW-DF2's lattice (a = 5.349 Å), and is 10.7 Å thick, with its lowest 50% of atoms held and Si outermost. In rev-vdW-DF2 it had the lowest surface energy of 18 endings of 9 low-index faces that aren't polar, each in its smallest cell, at chemical potentials midway between those of the film's equilibria with its two neighbouring solids. In rev-vdW-DF2's tests of this slab with Cl, CO and an adatom, a finer k-mesh than the energies' moved an energy of adsorption by up to 0.02 eV (1.6%), a wider cell (where the site was the same) by 0.01 eV (1.2%), and more held layers by 0.09 eV (7.5%), where the percentages are of those energies' mean size.", "method": "Plane-wave PAW DFT in our DFT code. rev-vdW-DF2 made the structures and vibrations, from starts that learned potentials proposed, and r²SCAN+rVV10, optB88-vdW and RPBE are single points on those structures. optB88-vdW is close kin to rev-vdW-DF2, so their agreement shows little. RPBE has no dispersion, so it binds large fragments too weakly, to the slab and to each other. A star marks what is adsorbed. Energies are electronic, with no zero-point energy unless they say so. PET-MAD ran with D3 dispersion. The slab is Co48Si96, with its lowest 72 atoms held, in a cell of 1.49 nm² by 30 Å, with a dipole correction. Its k-mesh is 2×2 shifted for structures and 3×3 shifted for energies, which are extrapolated from a Gaussian smearing of 0.2 eV. Each energy had a search for lower electronic states. rev-vdW-DF2's also tested for a magnet, and the other methods have spin only where it found one. In a bond or a structure the slab's atoms are marked (s) and the layer's (l), and z is from the slab's highest atom under the layer alone. Atoms count as bonded within 1.22 times the sum of their covalent radii plus 0.1 Å, and hollows of different stacking aren't told apart. Wavenumbers are with the slab held still, so by the reduced mass the stretch of a bond to one of its atoms is too low, by up to about half where that atom is much the lighter. The layer is held still too, so the stretch of a heavy atom's bond to one of its light atoms can be several times too low. The layer's copies are spectators, and whatever the equation names is added to them. Every structure has that same count, which stay whole on the slab but are arranged anew, and its energy is taken against the layer alone, as its own search arranged it, which needn't be the lowest way. What is added can squeeze the spectators into the rest of a small cell, which can cost more than on a wide face at this coverage. Only a metal atom that is added, bare or in a complex, may bond to spectators, and not if one of its ligands is their like. Any other bond to one counts as another species, and so as another step. Whether such a layer would form, or last at a process's temperature, isn't tested here.", "the_layer_alone_in_rev-vdW-DF2": {"copies_by_their_bonds": {"C to 1 Si": 3, "C to 1 Co; C to 1 Si (×2)": 1, "C to 1 Co; C to 1 Co and 1 Si; C to 1 Si": 1, "C to 1 Co and 1 Si (×4); C to 1 Si": 1}}, "known_errors": ["Against 9 binding energies of H, O and small molecules on Ru, Rh and Ir, derived from measurements, the mean absolute error was 0.33 eV (29% of the mean size) in rev-vdW-DF2, 0.49 (43%) in r²SCAN+rVV10, 0.33 (29%) in optB88-vdW and 0.29 (25%) in RPBE. In rev-vdW-DF2, all of them were too strong. RPBE's error is mostly that of NH₃ and two alkanes, which it binds too weakly or not at all. In rev-vdW-DF2, 7 differences between them of over 0.2 eV (0.61 on average) were 25% off, and 100% had the right sign. So rev-vdW-DF2 missed our pass mark (0.2 eV and 25%, with differences under 50% off and 85% right in sign). Trends between faces are barely tested. No measured case had a halogen, a precursor or a large ligand, or was on Mo or a compound.", "That check is of clean faces. Among spectators only two values were checked, water's binding among O on Ru and CO's barrier to burning among O on Rh (with 0.44 of a layer, against the measured 0.5), and the mean absolute error was 0.18 eV (20% of the mean size) in rev-vdW-DF2, 0.33 (37%) in r²SCAN+rVV10, 0.18 (21%) in optB88-vdW and 0.27 (30%) in RPBE. These are too few for a pass.", "A lower arrangement may exist. A fragment that is no step's reactant has seldom had such a start.", "Of 161 random states and tops on covered faces, a search twice as long from another seed found one lower by over 0.1 eV for 29 (18%), by 1.12 eV at most, and only a higher one for 25. It found one for 1 of the 2 that had none.", "In 14 random cases with no spin in the narrower cells, VASP's r²SCAN+rVV10 gave the saddles' heights over their two ends within 0.008 eV of this program's on average (1.0% of their mean size), and 0.04 eV at worst."], "search": "The learned potential PET-MAD relaxed 56 starts, and then 32 changes to the lowest. The starts brought the free molecule down onto the layer or into a hole in it, or took its poses from the clean face, so a lower form may lie behind a barrier. Some were set aside, as two spectators came within bonding distance (2 starts); a spectator rose out of contact with the slab (1 start). Another learned potential relaxed the lowest again. DFT relaxed 4 of the proposed structures.", "reaction": "Si2H6(g) → Si2H6*", "its_energy_eV": {"covered": {"rev-vdW-DF2": -0.41, "r²SCAN+rVV10": -0.41, "optB88-vdW": -0.54, "RPBE": 0.26, "range": "0.80 eV, 198% of their mean size (0.13 eV without RPBE)", "signs": "differ, but only by RPBE's"}, "clean": {"rev-vdW-DF2": -0.35, "r²SCAN+rVV10": -0.33, "optB88-vdW": -0.43, "RPBE": 0.19}}, "rise_from_the_clean_face_eV": {"rev-vdW-DF2": -0.06, "r²SCAN+rVV10": -0.08, "optB88-vdW": -0.12, "RPBE": 0.07, "range": "0.19 eV, of values near zero (0.06 eV without RPBE)", "signs": "differ, but only by RPBE's"}, "in_rev-vdW-DF2": {"bonded": "it lies clear of the slab", "bonded_on_the_clean_face": "no bond to the slab", "bonds_to_the_slab_Å": "none, and the nearest contact is 4.19 Å", "own_bonds_Å": {"Si1–H2": 1.49, "Si1–H3": 1.49, "Si1–H4": 1.5, "Si1–Si5": 2.35, "Si5–H6": 1.49, "Si5–H7": 1.5, "Si5–H8": 1.49}, "bader_charge_e": 0.01, "bader_charges_e": {"Si1": 1.96, "H2": -0.64, "H3": -0.64, "H4": -0.64, "Si5": 1.92, "H6": -0.64, "H7": -0.65, "H8": -0.65}, "work_function_eV": {"the_layer_alone": 4.06, "with_it": 4.05}, "wavenumbers_cm-1": "31 43 54 71 79 95 228 361 368 415 606 609 804 881 907 909 922 925 2127 2144 2150 2159 2161 2175", "to_the_nearest_spectators_Å": ["H7–H(l) 2.43", "H6–H(l) 2.51", "H4–H(l) 2.81"], "structure_Å": "Si1 0.00 0.00 4.95; H2 1.14 -0.14 5.91; H3 -0.66 1.32 5.18; H4 0.53 -0.04 3.56; Si5 -1.53 -1.75 5.26; H6 -0.86 -3.08 5.16; H7 -2.61 -1.70 4.22; H8 -2.19 -1.64 6.60; H(l) -3.85 -0.89 2.30; H(l) 0.44 -5.18 4.77; H(l) 2.59 1.54 2.46"}, "notes": ["Some of the clean face's values are from a cell of another width."], "run_times": ["a search for a fragment's layers with the learned potential PET-MAD (244 atoms): 6,794 s on 16 vCPUs (AMD EPYC).", "anneals by molecular dynamics, and relaxations with a learned potential, and not DFT (204 atoms): 115 s on one shared H100.", "relaxations with a learned potential, and not DFT, 2 runs (204 to 212 atoms): 3 s each on one shared H100.", "rev-vdW-DF2 relaxation of a slab in our DFT code, 8 runs (204 to 212 atoms): 220 to 1,050 s each on 16 vCPUs (AMD EPYC, Intel Xeon).", "rev-vdW-DF2 single point on a slab in our DFT code, with a search for lower electronic states, 2 runs (204 to 212 atoms): 367 to 369 s each on 32 vCPUs (AMD EPYC).", "a search for a fragment's poses with the learned potential PET-MAD (152 atoms): 424 s on 16 vCPUs (AMD EPYC).", "a search for a fragment's poses among spectators with the learned potential PET-MAD (212 atoms): 1,551 s on 16 vCPUs (Intel Xeon).", "r²SCAN+rVV10 single point on a slab in our DFT code, with a search for lower electronic states, 2 runs (204 to 212 atoms): 197 to 375 s each on 32 vCPUs (AMD EPYC).", "optB88-vdW single point on a slab in our DFT code, with a search for lower electronic states, 2 runs (204 to 212 atoms): 59 to 70 s each on 32 vCPUs (AMD EPYC).", "RPBE single point on a slab in our DFT code, with a search for lower electronic states, 2 runs (204 to 212 atoms): 52 to 59 s each on 32 vCPUs (AMD EPYC).", "rev-vdW-DF2 single point on a slab in our DFT code, with a search for lower electronic states (204 atoms): 80 s on 16 vCPUs (AMD EPYC).", "rev-vdW-DF2 force constants of an adsorbate by finite differences in our DFT code, 2 runs (212 atoms): 1,251 to 2,705 s each on 16 vCPUs (Intel Xeon)."]}